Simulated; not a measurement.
{"formula": "LaMgPtAu", "space_group": "R3m", "property": "Mössbauer parameters", "of": {"nucleus": "197Au"}, "method": {"name": "r²SCAN", "program": "dft", "known_error": "Those of linear gold(I) were 11 to 38% too small, and those of square-planar gold(III) up to 1.9 mm/s off, most of all where the measured one is near zero."}, "notes": ["Spin–orbit coupling is left out, which can move the gradients at and beside Pt and Au. In our tests it moved some heavy elements' by next to nothing, and Bi's in Bi₂Se₃ by over half.", "The line was fitted to shifts from −1.47 to +2.45 mm/s, so one outside that range may be further off."], "structure": {"cell": {"a": 4.592, "c": 14.727}, "sites": [["La", "3a", 0, 0, 0], ["Mg", "3a", 0, 0, 0.491], ["Pt", "3a", 0, 0, 0.7854], ["Au", "3a", 0, 0, 0.2134]], "relaxed_in": "r²SCAN", "starting_structure": "a calculated one from the Alexandria database"}, "values": {"sites": {"Au": {"isomer_shift_mm_per_s": null, "quadrupole_splitting_mm_per_s": 1.94, "Vzz_1e21_V_per_m2": 18.3, "asymmetry": 0, "Vzz_axis": "along c"}}}, "ground_state": {"method": "r²SCAN", "program": "dft", "energy_above_hull_meV_per_atom": 15, "magnetic_order": "none"}, "notes_on_the_results": {"notes": ["The parameters are for atoms at rest. Velocities are for the γ ray of 77.3 keV. The splitting has the sign of eQVzz, for the ground level's tabulated quadrupole moment Q of +547 mb (Stone, IAEA, INDC(NDS)-0833, 2021).", "At Au the isomer shift comes out as +6.15 mm/s.", "By Löwdin's projections in the DFT code, Au's d orbitals hold 9.69 electrons, and dxy + dx²−y² − (dxz + dyz)/2 − dz² is +0.01, with z along the axis of Vzz. These counts move charge from anions to cations, so they compare only between sites with like neighbours, and to about 0.03 electron. A positive imbalance makes Vzz more positive, but uneven p orbitals, which aren't counted, often outweigh it.", "The isomer shift is against a source in Pt, from the density at the nucleus by a straight line that is fitted to the measured shifts of 12 sites. It misses those by nearly a fifth of their range, so the shift isn't given as a value."]}, "run_times": {"this_property": ["r²SCAN single point with electric field gradients (4 atoms, 12,096 k-points): 1.9 min on 4 vCPUs (Intel Xeon).", "r²SCAN single point with electric field gradients on a coarser k-mesh as a check (4 atoms, 5,488 k-points): 66 s on 4 vCPUs (Intel Xeon).", "r²SCAN single point (4 atoms, 2,560 k-points): 33 s on 4 vCPUs (AMD EPYC).", "Together these used 14 vCPU-minutes."]}}